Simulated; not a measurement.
{"formula": "PaVSiO6", "space_group": "P312", "property": "orbital make-up of the electronic states", "method": {"name": "r²SCAN, with Löwdin's projections of the states", "program": "our DFT code", "known_error": "In our tests on 61 crystals, our DFT code and VASP agreed within 0.05 eV on a centre and 1 point on a share nine times in ten, but another choice of orbitals often changes a share by 10 to 60% of itself, and typically moves a centre by 0.1 eV, or by 0.3 for an early metal's d and 0.7 for a metal's p."}, "notes": ["Our DFT code projects the states on free atoms' orbitals, made orthogonal by Löwdin's method, and our own script averages over energy, so counts and shares are approximate.", "A shell's centre is the mean energy of the middle 80% of its filled states, over all its element's atoms, and its marks are the means around their 10% and 90% points. Its count includes its share of the bonds, so a formally empty shell has one too.", "What a shell has below the lowest energy that is counted, as in the 2s bands of N, O and F, is left out, so its count can be short.", "Energies are from the valence-band top, and states are counted down to −12 eV. A shell may have gaps between its marks, so its centre is a mean and needn't be a level. Weight in a distant band can pull a mark far out, and the centre too.", "In reality the 5f states of Pa are much changed by spin–orbit coupling and by correlation, which are left out, so their figures are only a rough guide.", "The shares of the highest filled and the lowest empty state are means over any states that are degenerate with them. Those within 0.3 eV can differ, since a flatter band nearby can outweigh that state.", "The rest of the states lies in shells that aren't named, such as most elements' outer s, or in no orbital, as between the atoms. Most metals' empty p shells aren't projected on, so their neighbours' counts and shares take in part of that weight.", "The d shell of Pa is wide enough to take in part of the neighbours' states, so its weight in the filled states can be too high.", "The remaining notes are on the crystal's structure and ground state.", "Few compounds of Pa have been made, so a missing competing phase is likelier than usual.", "r²SCAN can choose the wrong magnetic order, or give one to a crystal that really has none."], "caution": "The crystal's structure or ground state is in some doubt; see the notes after the results.", "structure": {"cell": {"a": 4.931, "c": 4.697}, "sites": [["Pa", "1a", 0, 0, 0], ["V", "1d", "1/3", "2/3", 0.5], ["Si", "1f", "2/3", "1/3", 0.5], ["O", "6l", 0.371, 0.0293, 0.7164]], "relaxed_in": "r²SCAN", "starting_structure": "a calculated one from the Alexandria database"}, "values": {"filled_shells": {"Pa 6d": {"electrons_per_atom": 1.5, "centre_eV": -5.82, "lower_mark_eV": -7.9, "upper_mark_eV": -3.4}, "Pa 5f": {"electrons_per_atom": 1.4, "centre_eV": -4.22, "lower_mark_eV": -6.6, "upper_mark_eV": -1.6}, "V 3d": {"electrons_per_atom": 3.1, "centre_eV": -2.49, "lower_mark_eV": -6.7, "upper_mark_eV": -0.1}, "Si 3p": {"electrons_per_atom": 0.8, "centre_eV": -7.07, "lower_mark_eV": -7.7, "upper_mark_eV": -5.3}, "O 2p": {"electrons_per_atom": 4.8, "centre_eV": -4.83, "lower_mark_eV": -7.5, "upper_mark_eV": -2.9}}, "shares_within_0.3_eV_of_the_valence_band_top_percent": {"V 3d": 76, "O 2p": 13, "Pa 5f": 7, "Pa 6d": 2, "the rest": 2}, "shares_within_0.3_eV_of_the_conduction_band_bottom_percent": {"Pa 5f": 64, "V 3d": 31, "O 2p": 4, "the rest": 1}, "shares_of_the_highest_filled_state_percent": {"V 3d": 76, "O 2p": 15, "Pa 5f": 6, "Pa 6d": 1, "the rest": 2}, "shares_of_the_lowest_empty_state_percent": {"V 3d": 68, "Pa 5f": 21, "O 2p": 6, "Pa 6d": 1, "the rest": 4}}, "ground_state": {"method": "r²SCAN", "program": "our DFT code", "energy_above_hull_meV_per_atom": 95, "magnetic_order": "antiferromagnetic"}, "notes_on_the_results": {"notes": ["The remaining notes are on the crystal's structure and ground state.", "Without a U, the gap in r²SCAN of a compound with moments on an open d shell can be several times too narrow."]}, "run_times": {"this_property": ["Our DFT code, r²SCAN single point with density of states (36 atoms, 5×5×5 k-mesh, 9×9×9 k-mesh for the density of states, spin-polarised): 8.9 min on 16 vCPUs (Intel Xeon)."]}}